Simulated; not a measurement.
{"formula": "HgCd2Se3", "space_group": "Cc", "property": "Seebeck coefficient against doping and temperature", "of": {"carriers": "holes"}, "method": {"name": "Boltzmann equation at a constant relaxation time, on HSE06's bands with spin–orbit coupling, as our own script fitted them to its levels and r²SCAN's", "program": "The DFT code and BoltzTraP2 26.3.1", "known_error": "In our tests on 16 doped crystals with gaps under 1 eV in r²SCAN, it missed 66 measured coefficients by 20 μV/K in the median, and nine in ten by under 70."}, "notes": ["BoltzTraP2 interpolated the bands from 271 k-points that symmetry leaves distinct, and misses further points near the edges by about 1 meV.", "Each mass is that of one parabolic band with as many holes and the same conductivity or Seebeck coefficient. Those are of the holes alone, and count the undoped crystal's own among them.", "The values without an axis are for grains of all orientations side by side. In so low a symmetry the axes are the conductivity's principal ones, which are found anew at each doping and temperature.", "While one sign of carrier conducts, the coefficient depends on how the relaxation time changes with energy, and not on its length. The second set of values has scattering in proportion to the density of states, which in doped crystals missed measurements by more, nearly always falling short, and sometimes had the wrong sign.", "Doping only moves the Fermi level in the static crystal's bands, which is crude at 10²¹ per cm³. Phonon drag and polarons are left out, and whether the crystal can be so doped or so heated isn't calculated.", "The remaining notes are on the crystal's structure and ground state.", "With spin–orbit coupling a gap in r²SCAN+rVV10 is usually too narrow, so it needn't be nearer the real one than the gap without."], "caution": "Some of these results are doubtful; see the notes after them.", "values": {"net_doping_per_cm3": [1e+18, 1e+19, 1e+20, 1e+21], "seebeck_coefficient_microvolt_per_K": {"300 K": [491, 296, 125, 44], "600 K": [592, 396, 210, 83], "900 K": [529, 459, 269, 116]}, "seebeck_coefficient_with_scattering_by_density_of_states_microvolt_per_K": {"300 K": [433, 240, 80, 15], "600 K": [516, 330, 147, 33], "900 K": [-409, 330, 196, 55]}, "seebeck_coefficient_by_axis_microvolt_per_K": {"best conducting": {"300 K": [490, 295, 125, 45], "600 K": [592, 396, 210, 83], "900 K": [531, 459, 270, 116]}, "second": {"300 K": [491, 296, 124, 44], "600 K": [591, 394, 208, 84], "900 K": [527, 457, 267, 120]}, "third": {"300 K": [492, 297, 126, 42], "600 K": [593, 396, 210, 81], "900 K": [530, 461, 271, 112]}}, "conductivity_over_relaxation_time_1e18_per_ohm_m_s": {"300 K": [0.041, 0.41, 3.9, 33], "600 K": [0.038, 0.38, 3.7, 32], "900 K": [0.04, 0.35, 3.5, 31]}, "conductivity_over_relaxation_time_by_axis_1e18_per_ohm_m_s": {"best conducting": {"300 K": [0.041, 0.41, 3.9, 34], "600 K": [0.039, 0.38, 3.7, 33], "900 K": [0.04, 0.36, 3.5, 32]}, "second": {"300 K": [0.041, 0.41, 3.9, 32], "600 K": [0.038, 0.38, 3.7, 32], "900 K": [0.04, 0.35, 3.5, 31]}, "third": {"300 K": [0.04, 0.4, 3.8, 32], "600 K": [0.037, 0.37, 3.6, 32], "900 K": [0.039, 0.35, 3.4, 30]}}, "undoped_seebeck_coefficient_microvolt_per_K": {"600 K": -526, "900 K": -344}, "undoped_seebeck_coefficient_with_scattering_by_density_of_states_microvolt_per_K": {"600 K": -662, "900 K": -432}, "undoped_seebeck_coefficient_by_axis_microvolt_per_K": {"best conducting": {"600 K": -526, "900 K": -344}, "second": {"600 K": -528, "900 K": -345}, "third": {"600 K": -524, "900 K": -344}}, "undoped_conductivity_over_relaxation_time_1e18_per_ohm_m_s": {"600 K": 0.0014, "900 K": 0.036}, "undoped_conductivity_over_relaxation_time_by_axis_1e18_per_ohm_m_s": {"best conducting": {"600 K": 0.0014, "900 K": 0.036}, "second": {"600 K": 0.0014, "900 K": 0.036}, "third": {"600 K": 0.0014, "900 K": 0.036}}, "undoped_carriers_of_each_sign_per_cm3": {"600 K": 4200000000000000.0, "900 K": 1.2e+17}, "fermi_level_below_the_valence_band_top_eV": {"300 K": [-0.08, -0.02, 0.07, 0.3], "600 K": [-0.22, -0.1, 0.04, 0.28], "900 K": [-0.39, -0.21, -0.02, 0.26]}, "conductivity_mass_in_electron_masses": {"300 K": [0.69, 0.69, 0.72, 0.86], "600 K": [0.74, 0.74, 0.77, 0.88], "900 K": [0.79, 0.8, 0.81, 0.91]}, "seebeck_mass_in_electron_masses": {"300 K": [0.98, 0.99, 1.0, 1.5], "600 K": [1.1, 1.1, 1.1, 1.4], "900 K": [1.2, 1.2, 1.2, 1.4]}, "highest_power_factor_over_relaxation_time_1e10_W_per_m_K2_s": {"300 K": 6.3, "600 K": 22, "900 K": 42}, "doping_at_that_power_factor_per_cm3": {"300 K": 1e+21, "600 K": 1e+21, "900 K": 1e+21}, "seebeck_coefficient_at_that_power_factor_microvolt_per_K": {"300 K": 44, "600 K": 84, "900 K": 118}, "with_a_coefficient_of_at_least_100_microvolt_per_K": {"highest_power_factor_over_relaxation_time_1e10_W_per_m_K2_s": {"300 K": 6.1, "600 K": 22}, "doping_at_that_power_factor_per_cm3": {"300 K": 1e+20, "600 K": 6e+20}, "seebeck_coefficient_at_that_power_factor_microvolt_per_K": {"300 K": 120, "600 K": 101}}, "gap_of_these_bands_eV": 0.81}, "structure": {"cell": {"a": 7.488, "b": 12.97, "c": 7.495, "beta": 109.52}, "sites": [["Hg", "4a", 0, 0.0839, 0], ["Cd", "4a", 0.0005, 0.25, 0.5007], ["Cd", "4a", 0.4986, 0.083, 0.5007], ["Se", "4a", 0.3732, 0.4159, 0.1234], ["Se", "4a", 0.3744, 0.2486, 0.627], ["Se", "4a", 0.3773, 0.0836, 0.127]], "relaxed_in": "r²SCAN+rVV10", "starting_structure": "a calculated one from the Alexandria database"}, "ground_state": {"method": "r²SCAN+rVV10", "program": "dft", "energy_above_hull_meV_per_atom": 12, "magnetic_order": "none"}, "notes_on_the_results": {"notes": ["The bands are r²SCAN's, corrected by a fit to HSE06's own levels at 38 k-points. Near the edges the fit misses a point that is left out of it by about 4 meV, on average.", "The bands have a gap of 0.81 eV, against a gap of 0.37 eV in r²SCAN with spin–orbit coupling. HSE06 was made self-consistent on a thin k-mesh, which can widen a narrow gap by about 0.05 eV.", "Within 0.3 eV of their top, the valence bands have maxima at Γ (one valley, shared by 2 bands).", "The undoped crystal's own electrons and holes change the coefficient by 10 μV/K or more up to 10¹⁸ per cm³ at 900 K, and the second set's often at heavier doping and lower temperature too. Those values hang on the gap, and on giving electrons and holes the same relaxation time.", "The undoped values hang on the gap, and the coefficient above all on the assumption that electrons and holes have the same relaxation time. At 600 K they hold only for a perfect crystal, since a real one's defects can outnumber so few carriers. At 300 K the gap is too wide for the sums to give them.", "The highest power factor is sought among the dopings of 10¹⁷ to 10²¹ per cm³ that give the coefficient the carriers' own sign, and leave the Fermi level within 0.5 eV of the gap. At 300 K it is still rising at one of those limits. At 300 and 600 K its coefficient is under 100 μV/K in size, so the carriers' own conduction of heat would leave a poor thermoelectric.", "The remaining notes are on the crystal's structure and ground state.", "In r²SCAN+rVV10, a gap as narrow as this crystal's is often half the real one, or less."]}, "run_times": {"this_property": ["r²SCAN single point, 2 runs (12 atoms): 16 s (3×3×3 k-mesh) and 46 s (5×5×5 k-mesh) on 4 vCPUs (AMD EPYC).", "r²SCAN single point with band energies (12 atoms, 84 k-points, bands at 136 k-points): 34 s on 16 vCPUs (AMD EPYC).", "r²SCAN single point with band energies (12 atoms, 84 k-points, bands at 5 k-points): 34 s on 4 vCPUs (AMD EPYC).", "r²SCAN+SOC single point with band energies, 9 runs (12 atoms, 63 k-points): from 42 s (bands at 12 k-points) to 1.7 min (bands at 72 k-points) on 16 vCPUs, summing to 9.4 min.", "Gaussian-process model of a hybrid's correction to the bands, 3 runs: 2 s each on 4 vCPUs (Intel Xeon), summing to 6 s.", "HSE06+SOC single point with band energies, 5 runs (12 atoms, 18 k-points, bands at 6 k-points, light settings): 1.9 to 2.5 min each on 32 vCPUs (AMD EPYC), summing to 11 min.", "BoltzTraP2, band interpolation and Boltzmann transport (12 atoms, 12 bands, 271 irreducible k-points): 16 s on 4 vCPUs (Intel Xeon).", "BoltzTraP2, band interpolation and search for valleys (12 atoms, 12 bands, 271 irreducible k-points): 13 s on 4 vCPUs (Intel Xeon).", "Together these used 8.7 vCPU-hours."]}}